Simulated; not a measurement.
{"formula": "Y2MnIr3Si4", "space_group": "P-4m2", "property": "magnetocrystalline anisotropy and orbital moments", "method": {"name": "r²SCAN with spin–orbit coupling, in the projected form, by second variation, summed by tetrahedra", "program": "dft", "known_error": "On 20 ferromagnetic metals in our tests, given their measured structures and orders, it had the measured easy direction for 16 and the anisotropy constant within a factor of two for 10, but another order can reverse its sign. r²SCAN has no unique form for spins that can tilt. On 60 random magnets with small cells, in the DFT code but with smearing, older PAW data and coarser k-meshes, the spin–orbit part in its multicollinear form, which we trust less, differed from the projected form's by a median of 21%, and had the other sign for 6. In the projected form, second variation came within 10% of self-consistent runs for 56 of the 58 of those that had both."}, "notes": ["In the calculated order, spins are opposed in half of the Mn–Mn pairs at 4.06 Å and in all at 5.74 Å. The real crystal's pattern can be another.", "With so heavy an element, second variation can be a third off a self-consistent result.", "The anisotropy is for 0 K, and includes the dipolar energy. We haven't tested the orbital moments against measurements.", "An element's sites are numbered as they come in the structure.", "The remaining notes are on the crystal's structure and ground state.", "r²SCAN can give a metal moments that are too large, or that the real one lacks, and can choose the wrong order."], "structure": {"cell": {"a": 4.058, "c": 10.127}, "sites": [["Y", "2g", 0, 0.5, 0.2537], ["Mn", "1a", 0, 0, 0], ["Ir", "1b", 0.5, 0.5, 0], ["Ir", "2g", 0, 0.5, 0.6262], ["Si", "1c", 0.5, 0.5, 0.5], ["Si", "1d", 0, 0, 0.5], ["Si", "2g", 0, 0.5, 0.8618]], "relaxed_in": "r²SCAN", "starting_structure": "a calculated one from the Alexandria database"}, "values": {"anisotropy_constant_MJ_per_m3": -3.42, "anisotropy_energy_meV_per_magnetic_atom": -3.6, "easy_plane_at_right_angles_to": "c", "direction_is_clear_of_the_k_point_error": true, "orbital_moments_μB": {"spins along c": {"Y": -0.002, "Mn": 0.041, "Ir2": 0.006}, "spins along a": {"Y": 0.001, "Mn": 0.059, "Ir2": 0.013}}}, "ground_state": {"method": "r²SCAN", "program": "dft", "energy_above_hull_meV_per_atom": 60, "magnetic_order": "antiferromagnetic"}, "notes_on_the_results": {"notes": ["Spin–orbit coupling is added to the collinear state by second variation. In r²SCAN the spin moments within atomic spheres are Mn ±3.31; Ir2 ±0.04 and 0.00; Si3 ±0.04 and 0.00 μB.", "The spins lie in the plane at right angles to c. Along c they cost 3.56 meV per magnetic atom more, so K = −3.42 MJ/m³, to within about 0.21 from the k-points and how they are summed. Within the plane, a is easier than b by 0.69 meV per magnetic atom. The order has less symmetry than the crystal, and this is for the domain whose spins are reversed by the shortest step along b and kept by that along a.", "In meV per magnetic atom, the energy along a less that along c is made of −3.11 from spin–orbit coupling in second variation with smearing, −0.43 from removing the smearing and −0.02 from the dipolar fields between the atoms (without a sample's shape). Half the change in each element's spin–orbit energy is Y −0.01, Mn +0.67, Ir −3.65, Si +0.01. That splits what two elements cause together equally between them, and would add up to the first part if second order were exact.", "Orbital moments are means over a site's atoms, projected on orthogonalised (Löwdin) atomic orbitals, in second variation, and positive where parallel to the atom's spin.", "The dipolar part is summed over the spin density of the run without spin–orbit coupling. It leaves out each atom's field on itself, taking an atom to be all the points that lie nearest to it.", "In its projected form, r²SCAN sees the spin density only along the direction that is being tested, so a tilt of the spins away from that direction has no exchange field.", "The finest k-mesh has 4,374 points. The directions' energies are summed on it by tetrahedra, which have no smearing but converge more slowly with the k-mesh. The density, the spin and orbital moments and the elements' shares have a Gaussian smearing of 0.1 eV. The PAW data and the cutoff, of 627 eV, are the defaults of the DFT code."]}, "run_times": {"this_property": ["r²SCAN single point (20 atoms, 162 k-points, spin-polarised): 95 s on 16 vCPUs (Intel Xeon).", "NumPy and SciPy, dipolar sum over the spin density: 15 s on 16 vCPUs (Intel Xeon).", "r²SCAN single point with force-theorem magnetic anisotropy, continued from the converged state, 2 runs (20 atoms, 162 k-points, spin-polarised): 15 min (1,296-point k-mesh for the non-self-consistent bands) and 22 min (4,374-point k-mesh for the non-self-consistent bands) on 16 vCPUs (Intel Xeon).", "Together these used 10 vCPU-hours."]}}